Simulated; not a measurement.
{"formula": "CsRbCu2Se2", "space_group": "P2_1/m", "property": "band gap", "method": {"name": "HSE06, without phonons or spin–orbit coupling, but for the values that name the coupling", "program": "dft", "known_error": "In our tests on 80 compounds of Cu or Ag, HSE06 missed the measured gap by 0.35 eV on average, and was usually too narrow."}, "notes": ["Coordinates of k are in the reciprocal axes of the conventional cell."], "structure": {"cell": {"a": 7.997, "b": 5.043, "c": 10.554, "beta": 109.02}, "sites": [["Cs", "2e", 0.2179, 0.25, 0.4301], ["Rb", "2e", 0.2078, 0.25, 0.9277], ["Cu", "4f", 0.4967, 0.5, 0.2372], ["Se", "2e", 0.7457, 0.25, 0.3002], ["Se", "2e", 0.7524, 0.25, 0.823]], "relaxed_in": "r²SCAN+rVV10", "starting_structure": "a calculated one from the Alexandria database"}, "values": {"band_gap_eV": 2.62, "gap_type": "direct", "valence_top_at": "Γ", "conduction_bottom_at": "Γ", "least_direct_gap_eV": 2.62, "band_gap_with_spin_orbit_eV": 2.6}, "ground_state": {"method": "r²SCAN+rVV10", "program": "dft", "energy_above_hull_meV_per_atom": 1, "band_gap_eV": 1.74, "magnetic_order": "none"}, "notes_on_the_results": {"notes": ["The valence bands are as high at the zone-boundary point k = (0.5, 0, 0), to within 0.01 eV.", "The gap with spin–orbit coupling is HSE06's, less the 0.02 eV that the coupling takes from the gap in r²SCAN on this structure."]}, "run_times": {"this_property": ["HSE06 single point with band energies (12 atoms, 45 k-points, bands at 6 k-points): 28 s on 16 vCPUs (AMD EPYC).", "r²SCAN single point, 2 runs (12 atoms): 18 s (32 k-points) and 28 s (96 k-points) on 4 vCPUs (Intel Xeon).", "r²SCAN single point with band energies, 2 runs (12 atoms, 32 k-points): 9 s (bands at 39 k-points) and 10 s (bands at 80 k-points) on 16 vCPUs (AMD EPYC).", "r²SCAN+SOC single point with band energies (12 atoms, 32 k-points, with a search for the band edges over many further k-points): 23 s on 16 vCPUs (AMD EPYC).", "Together these used 22 vCPU-minutes.", "Of these, the runs added for a study of the band edges with spin–orbit coupling (methods run: r²SCAN, r²SCAN+SOC) used 14 vCPU-minutes.", "A calculation may also rest on runs that weren't added for it."]}}